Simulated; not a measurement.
{"formula": "PdAu2Sb6", "space_group": "P-31m", "property": "optical response and colour of a metal", "method": {"name": "r²SCAN+rVV10", "program": "dft", "known_error": "In our tests on 21 metals, its reflectance near 633 nm missed the measured one by 4 percentage points in the median, but by 19 to 28 in copper, TiN and AuAl₂, and in an earlier test by 38 in VN."}, "notes": ["The spectrum is that of independent particles, without local fields or spin–orbit coupling. The free electrons' damping isn't calculated, but taken as 0.1 eV. The transitions between bands are smeared by 0.1 eV, and their lifetimes, which would smooth peaks and dips, are left out.", "A reflectance is a flat surface's at normal incidence, and the colour is that of its mirror reflection in daylight. They and ε are means over polarisations. The film is free-standing and has that mean ε, and the sunlight is AM1.5G. The sphere is far smaller than the wavelength, and a value for a range is a mean over photon energy. The dip is the lowest clear local minimum from 390 to 750 nm, and its place is only rough.", "r²SCAN+rVV10 puts the filled d bands of Au too high, so any transitions from them begin too low, in a true metal by some tenths of an eV.", "The lowest plasmon is taken as the first energy at which ε₁ rises through zero with an ε₂ under 2, or under 5 if that zero is sharp. The strongest peak of energy loss can lie far higher. Over 8 eV ε₁ often grazes zero, so the plasmon can be many eV wide, and another zero could have counted. Its energy hasn't been tested against measurement."], "values": {"unscreened_plasma_energy_of_free_electrons_eV": 4.69, "least_unscreened_plasma_energy_over_polarisations_eV": 4.54, "polarisation_of_plasmon_and_onset": "none, as they are those of the mean ε", "lowest_plasmon_eV": 15.56, "interband_onset_eV": null, "reflectance_percent": {"450 nm": 69, "550 nm": 71, "633 nm": 68, "650 nm": 68}, "permittivity_at_633_nm": {"ε1": -13, "ε2": 31}, "dip_in_reflectance": {"wavelength_nm": 720, "reflectance_percent": 66}, "interband_ε2": {"0.5 eV": 108, "0.75 eV": 71, "1 eV": 54, "1.25 eV": 45, "1.5 eV": 33, "2 eV": 30, "3 eV": 11, "5 eV": 5.2}, "plasmonic_quality_−ε1/ε2_at_633_nm": 0.41, "colour_CIELAB": {"L*": 87, "a*": -1, "b*": 1, "C*": 1}, "sunlight_absorbed_by_an_opaque_piece_percent": 30, "daylight_through_a_10_nm_film_percent": 16, "width_of_hyperbolic_range_eV": 0.0, "absorption_of_a_small_sphere_in_water_um2_per_um3": {"400 to 700 nm": 12, "700 to 1350 nm": 3.5}, "mean_interband_ε2_from_800_to_2500_nm": 59}, "structure": {"cell": {"a": 7, "c": 5.388}, "sites": [["Pd", "1a", 0, 0, 0], ["Au", "2d", "1/3", "2/3", 0.5], ["Sb", "6k", 0.3574, 0, 0.2027]], "relaxed_in": "r²SCAN+rVV10", "starting_structure": "a calculated one from the Alexandria database"}, "ground_state": {"method": "r²SCAN+rVV10", "program": "dft", "energy_above_hull_meV_per_atom": 68, "magnetic_order": "none"}, "notes_on_the_results": {"notes": ["The free electrons' plasma energy is 4.69 eV (4.8 across c and 4.5 along c). With the transitions between bands, the lowest plasmon lies at 15.56 eV, where the mean ε₁ rises through zero and ε₂, with the free electrons' part, is 0.69.", "The mean ε₂ of the transitions between bands is already over 1 at 0.3 eV, the lowest energy that is looked at, so no onset is given. A clear window, in which it stays under 1 just above the plasmon, is looked for only where the plasmon lies under 5 eV.", "At 633 nm, by axis, ε is −18 + 32i across c and −2.3 + 30i along c. Depending on the polarisation, it reflects 72% across c and 61% along c, a contrast of 11 points.", "The absorption of a small sphere of it in water has no strong, clear peak between 0.5 and 5 eV, but rises to 105 μm² per μm³ by 5 eV. The sphere's plasmon needs ε₁ near −3.5 and a small ε₂."]}, "run_times": {"this_property": ["r²SCAN+rVV10 single point with independent-particle optics (9 atoms, 324 k-points, 144 bands, k·p interpolation between the k-points): 1.9 min on 4 vCPUs (AMD EPYC)."]}}